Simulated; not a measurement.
{"formula": "CdPdF6", "space_group": "R-3", "property": "refractive index and optical absorption", "method": {"name": "r²SCAN by independent particles, moved to HSE06's gap, without excitons, local fields, phonons or spin–orbit coupling", "program": "dft", "known_error": "In our tests on 54 crystals with direct gaps over 1.2 eV, it missed the refractive index measured below the gap by 3% on average, while Abbe numbers were about a quarter too high, and absorption near the edge was often only half the measured."}, "notes": ["If this gap lies between the filled and the empty d levels of Pd, excitations within that shell can absorb light far below it.", "The onsets share the error of HSE06's gap. We have no test on such crystals, and in our tests on nine compounds of Pd, Pt or Ir without moments, none an oxide, fluoride or chloride, HSE06 missed the measured gap by 0.3 eV on average, either way.", "Coordinates of k are in the reciprocal axes of the conventional cell.", "The remaining notes are on the crystal's structure and ground state.", "In our tests on compounds of Rh, Ir, Pd, Pt or Au with oxygen or a halogen, the gap in r²SCAN was typically 30 to 50% narrower than HSE06's, which may itself be too wide."], "structure": {"cell": {"a": 5.085, "c": 14.476}, "sites": [["Cd", "3a", 0, 0, 0], ["Pd", "3b", 0, 0, 0.5], ["F", "18f", 0.0217, 0.3673, 0.0892]], "relaxed_in": "r²SCAN", "starting_structure": "a calculated one from the Materials Project"}, "values": {"refractive_index_at_long_wavelengths": 1.76, "electronic_permittivity": 3.11, "refractive_index_at_589_nm": 1.81, "refractive_index_at_589_nm_by_polarisation": {"across c": 1.8, "along c": 1.83}, "birefringence_at_long_wavelengths": 0.027, "birefringence_at_589_nm": 0.031, "abbe_number": 23, "onset_of_direct_absorption_at_1_per_μm_eV": 4.28, "onset_above_band_gap_eV": 0.2, "onset_of_direct_absorption_at_10_per_μm_eV": 4.43, "direct_absorption_at_589_nm_per_μm": 0, "efficiency_of_an_ideal_solar_cell_0.5_μm_thick_by_direct_absorption_percent": 0.0}, "ground_state": {"method": "r²SCAN", "program": "dft", "energy_above_hull_meV_per_atom": 0, "magnetic_order": "none"}, "notes_on_the_results": {"notes": ["Every transition is moved up by 1.71 eV, which makes the least direct gap 4.08 eV, as in HSE06. That is also its band gap.", "The transition across r²SCAN's least direct gap, at the zone-boundary point k = (0, 0.5, 1), is forbidden or nearly so: its Kane energy 2|p|²/m is under 0.01 eV. No transition at that point up to 3.0 eV higher has a mean Kane energy of 1 eV.", "The polarisations' onsets lie close together: their spread, from where one reaches 1 per μm to where all do, is 0.01 eV.", "Up to 11 eV, the mean ε₂, smoothed, has peaks of 2.1 at 4.6 eV, 4.8 at 6.5 eV, 6.2 at 7.2 eV and 0.89 at 9.4 eV."]}, "run_times": {"this_property": ["HSE06 single point with band energies (8 atoms, 98 k-points, bands at 2 k-points): 12 s on 16 vCPUs (AMD EPYC).", "r²SCAN single point with independent-particle optics, 2 runs (8 atoms, 196 k-points): 8 s (1 k-point for the optics, 17 empty bands) and 2.8 min (30 empty bands) on 4 vCPUs (AMD EPYC).", "Together these used 15 vCPU-minutes."]}}